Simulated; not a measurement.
{"formula": "Y8GeTe4Se3", "space_group": "R-3m", "property": "relaxed structure and formation energy", "method": {"name": "r²SCAN+rVV10", "program": "dft"}, "notes": ["A learned potential took the relaxation's first steps, and DFT finished it. No distortion of lower symmetry was looked for, except any that an order of spins or orbitals brings, so the crystal may be unstable against one.", "The values with spin–orbit coupling rest on a further run, with no atom moved. All the others leave it out.", "The hull is built from a list of measured and predicted phases of these elements, in the same method. Most of those were relaxed by a learned potential and then loosely by DFT, which in a few left the potential's cell as it was.", "In our tests the cohesive energies of 22 transition metals missed by 0.4 eV per atom on average, and a compound carries its elements' errors in proportion.", "The states at the Fermi level are averaged over about 0.1 eV.", "A label such as Y1 counts that element's sites, in the structure's order.", "The formation energy is relative to hcp Y (ferromagnetic in r²SCAN+rVV10, unlike the real metal; the moments lower that metal by about 40 meV per Y atom), diamond Ge, trigonal Te and trigonal Se.", "Our list of phases has no other structure of this formula, so none was compared."], "values": {"formation_energy_eV_per_atom": -1.745, "energy_above_hull_meV_per_atom": 13, "cohesive_energy_eV_per_atom": 5.3, "band_gap_eV": 0.0, "states_at_fermi_level_per_eV_per_atom": 0.4, "unenhanced_sommerfeld_coefficient_mJ_per_K2_per_mol_of_atoms": 0.95, "density_g_per_cm3": 5.99, "volume_Å3_per_atom": 26.55, "magnetic_order": "none", "formation_energy_with_spin_orbit_eV_per_atom": -1.74, "band_gap_with_spin_orbit_eV": 0.0, "states_at_fermi_level_with_spin_orbit_per_eV_per_atom": 0.4, "dimensions_of_bonding": 3, "is_polar": false, "nearest_neighbours_Å": {"Y–Ge": 2.81, "Y–Se": 2.85, "Y–Te": 3.11}, "neighbours": {"Y1": "3 Se at 2.85 Å and 3 Te at 3.13 Å [YSe₃Te₃ octahedron, angles 84 to 94°]", "Y2": "1 Ge at 2.81 Å, 2 Se at 2.87 Å and 3 Te (2 at 3.11 and 1 at 3.16 Å)", "Ge": "6 Y at 2.81 Å [octahedron, angles 87 to 93°]", "Te1": "6 Y at 3.16 Å", "Te2": "6 Y (4 at 3.11 and 2 at 3.13 Å)", "Se": "6 Y (2 at 2.85 and 4 at 2.87 Å)"}, "shortest_distances_of_other_pairs_Å": {"Y–Y": 3.86}, "lowest_mixture_of_other_formulas": [{"formula": "Y2TeSe", "space_group": "P6_3/mmc", "share_of_atoms": 0.5, "formation_energy_eV_per_atom": -1.85, "structure_is_by_analogy": true}, {"formula": "Y4GeTe2Se", "space_group": "P2/m", "share_of_atoms": 0.5, "formation_energy_eV_per_atom": -1.668, "structure_is_from": "Alexandria"}], "energy_above_that_mixture_meV_per_atom": 13}, "structure": {"cell": {"a": 8.354, "c": 21.082}, "sites": [["Y", "6c", 0, 0, 0.2612], ["Y", "18h", 0.1633, 0.8367, 0.0723], ["Ge", "3a", 0, 0, 0], ["Te", "3b", 0, 0, 0.5], ["Te", "9d", 0.5, 0, 0.5], ["Se", "9e", 0.5, 0, 0]], "relaxed_in": "r²SCAN+rVV10", "before_relaxation": {"source": "a calculated one from the Alexandria database", "space_group": "R-3m", "cell": {"a": 8.406, "c": 21.211}, "sites": [["Y", "6c", 0, 0, 0.2613], ["Y", "18h", 0.1635, 0.8365, 0.0724], ["Ge", "3a", 0, 0, 0], ["Te", "3b", 0, 0, 0.5], ["Te", "9d", 0.5, 0, 0.5], ["Se", "9e", 0.5, 0, 0]]}}, "notes_on_the_results": {"notes": ["Through its 3 Te and 3 Se, Y1 shares edges with 12 Y, and corners with 6 Y (Y–Se/Te–Y 180°). Through its 3 Te and 2 Se, Y2 shares edges with 8 Y, and corners with 9 Y (Y–Se/Te–Y 82 to 180°). That count leaves out Ge.", "No lower state came from starting with parallel spins."], "on_the_method": {"known_error": "On compounds with a large volume per atom in our tests, it missed measured formation enthalpies by 0.06 eV per atom and volumes by 1.7% on average. Its competing phases and elements may have used any of our builds. Put on one zero, their energies agreed within 0.13 meV per atom in nine of ten, but about one magnetic run in fifty ended in another state."}}, "run_times": {"relaxation_and_ground_state": ["The learned potential PET-MAD, first guess at the structure, which DFT may not use (16 atoms): 12 s on 4 vCPUs (AMD EPYC).", "r²SCAN+rVV10 single point, 2 runs (16 atoms): 18 s (108 k-points, light settings) and 23 s (3×3×3 k-mesh, spin-polarised) on 4 vCPUs (AMD EPYC).", "r²SCAN+rVV10 single point, 3 runs (16 atoms): from 9 s (108 k-points, spin-polarised, light settings) to 15 s (8×8×8 k-mesh) on 16 vCPUs (AMD EPYC), summing to 35 s.", "r²SCAN+rVV10 relaxation (16 atoms, 98 k-points, 5 steps): 15 s on 16 vCPUs (AMD EPYC).", "r²SCAN+rVV10 single point with band energies (16 atoms, 5×5×5 k-mesh, bands at 65 k-points): 22 s on 16 vCPUs (AMD EPYC).", "r²SCAN+rVV10 single point with density of states (16 atoms, 4×4×4 k-mesh, 8×8×8 k-mesh for the density of states): 14 s on 16 vCPUs (AMD EPYC).", "r²SCAN+rVV10+SOC single point with density of states (16 atoms, 4×4×4 k-mesh, 8×8×8 k-mesh for the density of states): 41 s on 16 vCPUs (AMD EPYC).", "Together these used 37 vCPU-minutes."]}}